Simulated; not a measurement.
{"formula": "K2InNpO6", "space_group": "Fm-3m", "property": "refractive index and optical absorption", "method": {"name": "r²SCAN with spin–orbit coupling, by independent particles, with the shift that would give HSE06's gap without the coupling, and without excitons, local fields or phonons", "program": "dft", "known_error": "In our tests it missed 15 measured gaps of compounds of Tl, Pb or Bi by 0.4 eV on average, mostly too low, and eight refractive indices were 4% too high."}, "notes": ["Each transition is smeared by 0.1 eV, which limits how well an onset is placed.", "The remaining notes are on the crystal's structure and ground state.", "Where empty 5f levels set the gap, that in r²SCAN can be far narrower than a hybrid functional's, and we haven't tested it against measurement.", "With spin–orbit coupling a gap in r²SCAN is usually too narrow, so it needn't be nearer the real one than the gap without."], "caution": "Some of these results are doubtful; see the notes after them.", "values": {"refractive_index_at_long_wavelengths": 2.07, "electronic_permittivity": 4.3, "refractive_index_at_589_nm": 2.17, "abbe_number": null, "onset_of_direct_absorption_at_1_per_μm_eV": 2.63, "onset_above_band_gap_eV": 0.12, "onset_of_direct_absorption_at_10_per_μm_eV": 3.85, "direct_absorption_at_589_nm_per_μm": 0, "efficiency_of_an_ideal_solar_cell_0.5_μm_thick_by_direct_absorption_percent": 9.4}, "structure": {"cell": {"a": 8.348}, "sites": [["K", "8c", 0.25, 0.25, 0.25], ["In", "4a", 0, 0, 0], ["Np", "4b", 0.5, 0.5, 0.5], ["O", "24e", 0.2589, 0, 0]], "relaxed_in": "r²SCAN", "starting_structure": "a calculated one from the Alexandria database"}, "ground_state": {"method": "r²SCAN", "program": "dft", "energy_above_hull_meV_per_atom": 36, "magnetic_order": "none"}, "notes_on_the_results": {"notes": ["Every transition is moved up by 1.65 eV, which without the coupling would make the least direct gap 2.88 eV, as in HSE06. The coupling narrows r²SCAN's least direct gap by 0.35 eV, to 0.87 eV, which the shift makes 2.52 eV. It narrows r²SCAN's band gap by 0.36 eV, and the same change turns the 2.86 eV in HSE06 into 2.51 eV.", "Up to 10 eV, the mean ε₂, smoothed by 0.1 eV, has 5 peaks, of which the lowest in energy and the most prominent are 0.59 at 3.0 eV, 3.8 at 4.2 eV, 6.3 at 6.6 eV and 5.0 at 7.3 eV.", "The index rises by 0.1169 from 656 to 486 nm, for an Abbe number of 10.0, which doesn't count, since the crystal absorbs at or near those wavelengths.", "Sunlight (AM1.5G) offers 6.1 mA/cm² above the band gap of 2.51 eV, of which a film 500 nm thick on a mirror, with no reflection at its front, absorbs 4.6. With only the radiative loss of a perfect absorber with that gap, a film's efficiency would be 9.4%. That is as uncertain as the absorption near the edge.", "Without the coupling, by the same functional and shift, absorption would reach 1 per μm at 3.73 eV, which is 0.87 eV above its band gap of 2.86 eV; the index at 589 nm would be 2.16; the Abbe number would be 15.6; a film's efficiency would be 0.8%.", "With an empty 5f shell, the real absorption can begin far under HSE06's gap. UO₃'s begins about 1 eV under it (Wei et al., Chem. Sci. 16, 6744, 2025), and uranyl salts absorb from 2.5 eV (Skrodzki et al., Sci. Rep. 8, 11629, 2018), though our HSE06 gives UO₂F₂ a gap of 5.0 eV. The shift exceeds the unshifted direct gap with the coupling, so the strength of the absorption near the edge is uncertain. r²SCAN misplaces the f levels of Np, so the transitions from or to them are unreliable."]}, "run_times": {"this_property": ["HSE06 single point with band energies (10 atoms, 5×5×5 k-mesh, bands at 3 k-points): 39 s on 16 vCPUs (AMD EPYC).", "r²SCAN+SOC single point with band energies (10 atoms, 4×4×4 k-mesh, with a search for the band edges over many further k-points): 14 s on 16 vCPUs (AMD EPYC).", "r²SCAN+SOC single point with independent-particle optics (10 atoms, 6×6×6 k-mesh, 30×30×30 k-mesh for the optics, 88 empty bands): 36 min on 16 vCPUs (Intel Xeon).", "r²SCAN single point with independent-particle optics (10 atoms, 6×6×6 k-mesh, 30×30×30 k-mesh for the optics, 44 empty bands): 66 s on 16 vCPUs (AMD EPYC).", "r²SCAN single point with independent-particle optics (10 atoms, 5×5×5 k-mesh, 44 empty bands, k·p interpolation between the k-points): 89 s on 4 vCPUs (Intel Xeon).", "Together these used 10 vCPU-hours."]}}